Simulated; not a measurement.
{"formula": "Nb2MnFe3", "space_group": "R-3m", "property": "Bader charges", "method": {"name": "r²SCAN, with Bader's analysis of the density", "program": "our DFT code", "known_error": "In our tests on over 100 crystals, our DFT code's and VASP's mean charges of an element differed by 0.01 e in the median, and by about 0.3 e at most, in perchlorates, where our DFT code's match a calculation with all the electrons."}, "notes": ["Sites are numbered by element in the order of the structure's list, and are given only where an element's atoms differ by 0.05 e or more.", "A range is over the atoms of one site, which the magnetic order or its distortion makes unlike.", "A Bader charge is not an oxidation state: in a salt it's usually smaller, and in an alloy it also counts how the atoms share the space.", "Our own script averages the atoms' charges, and gives any maximum of the density on a bond between two like atoms of a non-metal or metalloid to those atoms.", "Electrons between the atoms, as in an electride, count as an atom's unless the density has a maximum there.", "The remaining notes are on the crystal's structure and ground state.", "r²SCAN puts the magnetic metals Cr, Fe and Co too low in energy beside many of their compounds, so one that has been made can seem unstable, most of all where that element is among its competing phases.", "A non-collinear magnetic order, of which none was calculated, may be lower.", "r²SCAN can give a metal moments that are too large, or that the real one lacks, and can choose the wrong order."], "caution": "The crystal's structure or ground state is in some doubt; see the notes after the results.", "structure": {"cell": {"a": 4.856, "c": 12.105}, "sites": [["Nb", "6c", 0, 0, 0.3731], ["Mn", "3a", 0, 0, 0], ["Fe", "9d", 0.5, 0, 0.5]], "relaxed_in": "r²SCAN", "starting_structure": "a calculated one from the Alexandria database"}, "values": {"mean_charges_e": {"Nb": 0.78, "Mn": -0.18, "Fe": -0.46}, "charges_of_unlike_sites_e": {"Nb": {"from": 0.75, "to": 0.81}}, "mean_basin_volumes_Å3": {"Nb": 15.2, "Mn": 12.6, "Fe": 13.1}}, "ground_state": {"method": "r²SCAN", "program": "our DFT code", "energy_above_hull_meV_per_atom": 44, "magnetic_order": "antiferromagnetic"}, "notes_on_the_results": {"notes": ["The remaining notes are on the crystal's structure and ground state.", "Another structure of this formula, one from OQMD in space group P6_3/mmc, lies 9 meV per atom below the crystal.", "In its magnetic order, a distortion shifts atoms by up to 0.06 Å, which is averaged out in the structure that is given."]}, "run_times": {"this_property": ["Our DFT code, r²SCAN single point with Bader charges (12 atoms, 500 k-points, spin-polarised): 39 s on 16 vCPUs (AMD EPYC)."]}}